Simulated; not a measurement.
{"formula": "Yb2W2C3", "space_group": "C2/m", "property": "electric field gradients and quadrupole couplings", "method": {"name": "r²SCAN", "program": "dft", "known_error": "In our tests on 74 crystals, none a known magnet or with a U, 83 quadrupole couplings lay typically 10% from the measured ones, but small ones can be far off, and in four salts with nearly degenerate d orbitals Fe's Mössbauer splittings were mostly 1.6 to 3 times too large."}, "notes": ["The gradients are for atoms at rest. Vzz is the tensor's principal value of largest size. A site's number counts its element's sites in the structure's order.", "Spin–orbit coupling is left out, which can move the gradients at and beside Yb and W. In our tests it moved some heavy elements' by next to nothing, and Bi's in Bi₂Se₃ by over half.", "We haven't compared a gradient at W with measurement, so the known error doesn't cover it.", "The gradients are those of the magnetic state, whose order, uneven filling of the orbitals or slight distortion can give a site a gradient or an asymmetry that the structure's symmetry forbids. Where it makes a site's atoms differ, the largest is given.", "The remaining notes are on the crystal's structure and ground state.", "r²SCAN binds trivalent Yb too weakly, by about 0.6 eV for each Yb atom beyond its usual error, and divalent YbCl₂ by 0.4, in our tests against measurement. It also puts Yb's filled 4f levels too high, which narrows the gap of a compound of divalent Yb or closes it."], "caution": "Some of these results are doubtful; see the notes after them.", "values": {"sites": {"Yb": {"Vzz_1e21_V_per_m2": null}, "W": {"Vzz_1e21_V_per_m2": -15.5, "asymmetry": 0.86}, "C1": {"Vzz_1e21_V_per_m2": -2.34, "asymmetry": 0.42, "Vzz_axis": "towards a neighbouring W"}, "C2": {"Vzz_1e21_V_per_m2": -1.25, "asymmetry": 0.54, "Vzz_axis": "along b"}}}, "structure": {"cell": {"a": 11.174, "b": 3.397, "c": 5.654, "beta": 107.08}, "sites": [["Yb", "4i", 0.3884, 0, 0.6759], ["W", "4i", 0.1509, 0, 0.8736], ["C", "2a", 0, 0, 0], ["C", "4i", 0.2765, 0, 0.2397]], "relaxed_in": "r²SCAN", "starting_structure": "a guess, made by putting other elements into another crystal's structure, and relaxing or resizing it with learned potentials"}, "ground_state": {"method": "r²SCAN", "program": "dft", "energy_above_hull_meV_per_atom": 0, "magnetic_order": "ferromagnetic", "kind_of_order_is_decided_in_this_method": false}, "notes_on_the_results": {"notes": ["In 10²¹ V/m², Vzz comes out as −9.4 (asymmetry 0.48) at Yb. That isn't given as a value, since the f shell may be partly filled, and this calculation can't be relied on for which of its orbitals are filled.", "By Löwdin's projections, C1's p orbital along the axis of Vzz holds 1.17 electrons, and the two across it 1.11 each on average; C2's p orbital along the axis of Vzz holds 1.16 electrons, and the two across it 1.09 each on average. These counts move charge from anions to cations, so they compare only between sites with like neighbours, and to about 0.03 electron. In our tests an imbalance of under 0.2 electron followed the gradient poorly.", "At W, a coarser mesh of k-points may change the gradient by up to a quarter, or by 0.04 × 10²¹ V/m² where it is small.", "Where the asymmetry is near 1, Vzz's sign and axis say little.", "The remaining notes are on the crystal's structure and ground state.", "The magnetic order is undecided, since the lowest states are too close to rank with confidence. DFT often gives a metal weak moments that the real one lacks, so this one's may not be real.", "Spin–orbit coupling takes the ground state's density of states at the Fermi level from 1.03 to 1.62 per eV per atom. So large a change may come from a sharp peak, and is then unreliable.", "Spin–orbit coupling takes the ground state's largest spin moment from 0.37 to 0.23 μB."]}, "run_times": {"this_property": ["r²SCAN single point with electric field gradients, 2 runs (7 atoms, spin-polarised): 2.9 min (1,760 k-points) and 5.8 min (3,960 k-points) on 16 vCPUs (Intel Xeon).", "r²SCAN single point (7 atoms, 960 k-points, spin-polarised): 79 s on 16 vCPUs (Intel Xeon).", "Together these used 2.7 vCPU-hours."]}}